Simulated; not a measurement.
{"material": "amorphous Zn₆₅In₂₂W₇Si₆ oxide", "family": "amorphous oxide semiconductors", "design": {"base": "Zn", "second": "Si", "second_percent": 6, "third": "In", "third_percent": 22, "fourth": "W", "fourth_percent": 7}, "nominal_atomic_percent": {"In": 9.52, "O": 56.71, "Si": 2.6, "W": 3.03, "Zn": 28.14}, "method": "The learned potential PET-MAD-S 1.6 cooled 6 melts of about 101 atoms (starting temperature 2900 to 3100 K) at 64 to 69 K/ps, with its pressure corrected to DFT's, to 45% of their starting temperature, and then to 300 K in a few ps. r²SCAN+rVV10 then relaxed each glass's atoms and volume at 0 K. Springs kept the hot anions from pairing. So fast a quench leaves more disorder than a real glass has, and the composition may really crystallise or unmix. VASP then calculated the cells in r²SCAN+rVV10 at one k-point, without spin. A cell counts as relaxed if no force is over 0.15 eV/Å. A learned potential proposes how the ions follow a strain or a field, and directions in which it slides are pinned. That can leave one cell's modulus a fifth too high. The moduli are Voigt's averages, an upper bound. Neighbours are counted within 1.32 times the cation's usual distance to its three nearest anions, and their means are over the cations. The mean bond length averages each kind of bond's median. The formation energy is from the elements' crystals and molecules, whose runs had their own cutoff and k-meshes, with no correction. The electrons' responses are plain r²SCAN's. ε∞ is from our DFT code, by perturbation theory on a 3×3×3 mesh, with the cells as VASP had relaxed them. The ions' part of κ is VASP's, with Born charges from a finite field at one k-point. The spectrum is VASP's, of independent electrons on a 3×3×3 mesh, with the empty bands raised by HSE06's shift. Tauc's line is fitted where α is 30,000 to 200,000 per cm, and no gap is given where it ends well below the cells' lowest transitions. The index is at 633 nm, from our DFT code's ε∞, with that spectrum's dispersion.", "check_against_measurements": {"summary": "Against measurements on dense films and bulk glasses of oxides and oxynitrides, this method's mean error, and its root-mean-square error in a change, were: density 1% low and 5% (45 cases); Young's modulus 18% low and 21% (29 cases); index 1% high and 3% (34 cases); dielectric constant κ 3% low and 37% (76 cases); Tauc gap 13% low and 23% (31 cases, and 1 with no value). Over amorphous materials of all sorts, they were 1% high and 2% for 50 bond lengths, and 1% high and 13% for 53 coordination numbers. No formation energy or thermal conductivity was compared. Those cases had ε∞ from VASP's finite field at one k-point, so the index and κ with our DFT code's ε∞ haven't been compared with measurements.", "properties": {"density": {"bar": "met", "least_change_taken_as_resolved": "12%"}, "Young's modulus": {"bar": "missed, with an error in a change of 21% (23% among films), against a bar of 11% and 64% for predicting no change", "least_change_taken_as_resolved": "26%"}, "refractive index": {"bar": "missed, with an error in a change of 4.1% among films, against a bar of 3.5% and 19% for predicting no change", "least_change_taken_as_resolved": "7%"}, "dielectric constant κ": {"bar": "missed, with an error in a change of 37% (45% among films), against a bar of 15% and 90% for predicting no change", "least_change_taken_as_resolved": "57%"}, "mean bond length": {"bar": "missed, with an error in a change of 2.7% among films, against a bar of 2% and 22% for predicting no change", "least_change_taken_as_resolved": "4%"}, "mean coordination number": {"bar": "missed, with an error in a change of 13% (15% among films), against a bar of 10% and 69% for predicting no change", "least_change_taken_as_resolved": "17%"}}}, "density_g_per_cm3": {"mean": 5.941, "standard_error": 0.065, "cells": 4}, "youngs_modulus_gpa": {"mean": 89.462, "standard_error": 5.38, "cells": 4}, "refractive_index": {"mean": 2.088, "standard_error": 0.021, "cells": 3}, "static_dielectric_constant": {"mean": 14.93, "standard_error": 0.171, "cells": 3}, "mean_coordination": {"mean": 4.665, "standard_error": 0.032, "cells": 4}, "mean_bond_length_angstrom": {"mean": 2.008, "standard_error": 0.003, "cells": 4}, "formation_energy_ev_per_atom": {"mean": -1.796, "standard_error": 0.012, "cells": 4}, "reuss_lower_bound_on_youngs_modulus_gpa": 81.875, "neighbours": {"In": {"O": {"number": 5.447, "median_distance_angstrom": 2.141}}, "O": {"In": {"number": 0.916, "median_distance_angstrom": 2.141}, "Si": {"number": 0.177, "median_distance_angstrom": 1.632}, "W": {"number": 0.296, "median_distance_angstrom": 1.909}, "Zn": {"number": 2.181, "median_distance_angstrom": 1.996}}, "Si": {"O": {"number": 4.0, "median_distance_angstrom": 1.632}}, "W": {"O": {"number": 5.583, "median_distance_angstrom": 1.909}}, "Zn": {"O": {"number": 4.363, "median_distance_angstrom": 1.996}}}, "notes_on_the_results": {"remarks": ["Cell 3 gave no relaxation. The relaxation stalled.", "Cell 6 gave no relaxation. The relaxation stalled.", "HSE06's highest filled and lowest empty levels at Γ, which may be a defect's, lie 2.98, 2.74, 3.07 eV apart in the cells. It puts the six levels on each side of the gap 1.17 eV further apart, on average, than r²SCAN does.", "No Tauc gap is given, since the fitted line ends below the cells' lowest transitions.", "The cells' own indices are 2.096, 2.120, 2.047, and those cells' mean density is 5.960 g/cm³."]}, "run_times": ["r²SCAN response to a field in our DFT code, 3 runs (97 to 104 atoms): 27 to 41 s each on one H100."]}